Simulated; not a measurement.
{"formula": "Ca6PtTe2", "space_group": "P-62m", "property": "magnetic ground state among collinear orders", "method": {"name": "r²SCAN+rVV10", "program": "dft", "known_error": "On metals with no moment on V to Ni or in an f shell in our tests, it told rightly whether a magnet has a net moment or is an antiferromagnet in 4 of 7, gave moments to 7 of 18 that have no magnetic order, and made weak magnets' moments several times too large. Its competing phases and elements may have used any of our builds. Put on one zero, their energies agreed within 0.13 meV per atom in nine of ten, but about one magnetic run in fifty ended in another state."}, "notes": ["The moments are spins alone, and a site's is that within a sphere whose radius is about 0.4 of its atom's shortest bond.", "A label such as Ca1 counts that element's sites, in the structure's order.", "The values leave out spin–orbit coupling."], "caution": "Some of these results are doubtful; see the notes after them.", "structure": {"cell": {"a": 8.343, "c": 4.422}, "sites": [["Ca", "3f", 0.3873, 0, 0], ["Ca", "3g", 0.7605, 0, 0.5], ["Pt", "1a", 0, 0, 0], ["Te", "2d", "1/3", "2/3", 0.5]], "relaxed_in": "r²SCAN+rVV10", "starting_structure": "a calculated one from the Alexandria database"}, "values": {"magnetic_order": "antiferromagnetic", "kind_of_order_is_decided_in_this_method": true, "net_moment_μB_per_formula_unit": 0.0, "site_moments_μB": {"Ca1": [0.08, -0.08], "Ca2": [0.05, -0.05, 0.02, -0.02]}, "list_of_orders": [{"order": "the ground state's order", "energy_meV_per_magnetic_atom": -7.9}, {"order": "parallel spins", "energy_meV_per_magnetic_atom": 0}, {"order": "no moments", "energy_meV_per_magnetic_atom": 9.7}]}, "ground_state": {"method": "r²SCAN+rVV10", "program": "dft", "energy_above_hull_meV_per_atom": 104}, "notes_on_the_results": {"notes": ["By their coarse meshes of k-points, the list's energies can be several meV off.", "Spins are parallel out to 3.59 Å, and opposed in all of the Ca1–Ca2 pairs at 3.82 Å and in none of the Ca1–Ca1 pairs at 4.42 Å. Only some starts reach its moments, and DFT often gives such a metal moments that the real one lacks, so this one's may not be real.", "This is the lowest state found from seven collinear starts. The list's distances and energies, per magnetic atom, are from rougher runs with fewer k-points, on the structure relaxed from parallel spins. With the two compared states relaxed and with the full k-points, this state lies 6.5 meV per magnetic atom below parallel spins. Most of the moment lies outside the spheres of the atoms that count as magnetic, so these energies aren't couplings between those atoms' spins. The atoms that count as magnetic here are 2/3 of the Ca.", "In its magnetic order, a distortion shifts atoms by up to 0.03 Å, which is averaged out in the structure that is given."]}}